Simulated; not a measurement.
{"formula": "Ba4Sn3VO12", "space_group": "I4/mmm", "property": "effective masses", "method": {"name": "r²SCAN+U without spin–orbit coupling or phonons, as the bare bands' conductivity masses, averaged over each edge's carriers at 300 K", "program": "The DFT code and BoltzTraP2 26.3.1"}, "notes": ["A carrier's mass is the harmonic mean over directions.", "The distance to the next band is the least at one k-point, among the states within 0.1 eV of the edge.", "A density-of-states mass is that of one band with both spins which would hold as many carriers.", "The moments are held in their order, which a real crystal may have lost at 300 K. Another order, even of nearly the same energy, can halve or double a heavy mass.", "The calculated cell is nearly 4 copies of a smaller one. That folds the bands, so the next band can be the same one, brought from another wavevector.", "These masses can depend strongly on the U, and with the same U two codes differed by a quarter in one of our tests. Real carriers in such a crystal may hop as small polarons, which are left out.", "The remaining notes are on the crystal's structure and ground state.", "r²SCAN+U can choose the wrong magnetic order, or give one to a crystal that really has none.", "A U can give moments to a compound with one d electron that really has none, as it does the metal SrVO₃, and VO₂, whose ions really pair.", "With a U, an order of the d orbitals can distort a crystal far more than it really does."], "caution": "Some of these results are doubtful; see the notes after them.", "structure": {"cell": {"a": 8.209, "c": 8.122}, "sites": [["Ba", "8f", 0.25, 0.25, 0.25], ["Sn", "2a", 0, 0, 0], ["Sn", "4c", 0, 0.5, 0], ["V", "2b", 0, 0, 0.5], ["O", "4d", 0, 0.5, 0.25], ["O", "4e", 0, 0, 0.265], ["O", "8i", 0.2476, 0, 0], ["O", "8j", 0.2535, 0.5, 0]], "relaxed_in": "r²SCAN+U (U = 1 eV on V)", "starting_structure": "a calculated one from the Alexandria database"}, "values": {"electron_mass_mₑ": 9.6, "electron_masses_by_direction_mₑ": {"in the ab plane": 13, "along c": 6.2}, "electron_density_of_states_mass_mₑ": 10, "effective_density_of_conduction_states_at_300_K_per_cm3": 8.4e+20, "distance_to_the_next_conduction_band_of_its_spin_eV": 0.0, "distance_to_the_conduction_bottom_of_the_other_spin_eV": 0.56, "hole_mass_mₑ": 4.4, "hole_masses_by_direction_mₑ": {"in the ab plane": 4.3, "along c": 4.7}, "hole_density_of_states_mass_mₑ": 2.4, "effective_density_of_valence_states_at_300_K_per_cm3": 9.5e+19, "distance_to_the_next_valence_band_of_its_spin_eV": 1.09, "distance_to_the_valence_top_of_the_other_spin_eV": 1.09}, "ground_state": {"method": "r²SCAN+U", "program": "dft", "energy_above_hull_meV_per_atom": 49, "magnetic_order": "ferromagnetic", "kind_of_order_is_decided_in_this_method": false}, "notes_on_the_results": {"notes": ["The gap of these bands, 1.23 eV, is well under HSE06's, 2.85, but HSE06 can overstate the gaps of such compounds, so either may be the nearer.", "The remaining notes are on the crystal's structure and ground state.", "The crystal's relaxation began in space group Im-3m with 20 atoms in the primitive cell, and didn't keep that symmetry.", "The magnetic order is undecided, since the lowest states are too close to rank with confidence. The spins lie 7.1 Å or more apart and hardly couple, so they would be paramagnetic at all but the lowest temperatures.", "The gap depends on the order: in r²SCAN+U and on the same k-points, another state, with opposed spins and no net moment, has a gap that is 0.08 eV wider."], "on_the_method": {"known_error": "We have no test on magnets or on bands as narrow as its electrons' and holes', whose masses depend strongly on the functional and the U, and whose real carriers often hop as small polarons."}}, "run_times": {"this_property": ["r²SCAN+U single point with band energies, 4 runs (20 atoms, 6×6×6 k-mesh, spin-polarised): from 22 s (bands at 27 k-points) to 77 s (bands at 320 k-points) on 16 vCPUs (AMD EPYC), summing to 3.1 min.", "BoltzTraP2, band interpolation and Boltzmann transport (20 atoms, 3 bands, 138 irreducible k-points): 3 s on 4 vCPUs (AMD EPYC).", "Together these used 50 vCPU-minutes."]}}